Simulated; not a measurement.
{"formula": "BaPd2F8", "space_group": "C2/m", "property": "Bader charges", "method": {"name": "r²SCAN, with Bader's analysis of the density", "program": "our DFT code", "known_error": "In our tests on over 100 crystals, our DFT code's and VASP's mean charges of an element differed by 0.01 e in the median, and by about 0.3 e at most, in perchlorates, where our DFT code's match a calculation with all the electrons."}, "notes": ["Sites are numbered by element in the order of the structure's list, and are given only where an element's atoms differ by 0.05 e or more.", "A Bader charge is not an oxidation state: in a salt it's usually smaller, and in an alloy it also counts how the atoms share the space.", "Our own script averages the atoms' charges, and gives any maximum of the density on a bond between two like atoms of a non-metal or metalloid to those atoms.", "The remaining notes are on the crystal's structure and ground state.", "r²SCAN can choose the wrong magnetic order, or give one to a crystal that really has none."], "caution": "The crystal's structure or ground state is in some doubt; see the notes after the results.", "structure": {"cell": {"a": 9.693, "b": 8.212, "c": 4.459, "beta": 102.21}, "sites": [["Ba", "2a", 0, 0, 0], ["Pd", "4i", 0.381, 0, 0.7084], ["F", "4i", 0.1762, 0, 0.6324], ["F", "4i", 0.4045, 0, 0.2179], ["F", "8j", 0.1159, 0.2664, 0.2796]], "relaxed_in": "r²SCAN", "starting_structure": "a calculated one from the Alexandria database"}, "values": {"mean_charges_e": {"Ba": 1.79, "Pd": 1.61, "F": -0.63}, "charges_of_unlike_sites_e": {"F1": -0.65, "F2": -0.6, "F3": -0.63}, "mean_basin_volumes_Å3": {"Ba": 25.5, "Pd": 12.5, "F": 15.0}}, "ground_state": {"method": "r²SCAN", "program": "our DFT code", "energy_above_hull_meV_per_atom": 106, "magnetic_order": "antiferromagnetic"}, "notes_on_the_results": {"notes": ["The remaining notes are on the crystal's structure and ground state.", "Without a U, the gap in r²SCAN of a compound with moments on an open d shell can be several times too narrow."]}, "run_times": {"this_property": ["Our DFT code, r²SCAN single point with Bader charges (22 atoms, 120 k-points, spin-polarised): 50 s on 16 vCPUs (AMD EPYC)."]}}